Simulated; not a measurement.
{"formula": "Ba3SrTi4O12", "space_group": "I4mm", "property": "Seebeck coefficient against doping and temperature", "of": {"carriers": "electrons"}, "method": {"name": "Boltzmann equation at a constant relaxation time, on r²SCAN's bands with spin–orbit coupling", "program": "The DFT code and BoltzTraP2 26.3.1"}, "notes": ["BoltzTraP2 interpolated the bands from 128 k-points that symmetry leaves distinct, and misses further points near the edges by about 1 meV.", "Each mass is that of one parabolic band with as many electrons and the same conductivity or Seebeck coefficient.", "While one sign of carrier conducts, the coefficient depends on how the relaxation time changes with energy, and not on its length. The second set of values has scattering in proportion to the density of states, which in doped crystals missed measurements by more, nearly always falling short, and sometimes had the wrong sign.", "The highest power factor is sought among the dopings of 10¹⁷ to 10²¹ per cm³ that give the coefficient the carriers' own sign, and leave the Fermi level within 0.5 eV of the gap.", "Doping only moves the Fermi level in the static crystal's bands, which is crude at 10²¹ per cm³. Phonon drag and polarons are left out, and whether the crystal can be so doped or so heated isn't calculated.", "The remaining notes are on the crystal's structure and ground state.", "The gap in r²SCAN is typically 20 to 30% too narrow, by our tests."], "caution": "Some of these results are doubtful; see the notes after them.", "values": {"net_doping_per_cm3": [1e+18, 1e+19, 1e+20, 1e+21], "seebeck_coefficient_microvolt_per_K": {"300 K": [-531, -335, -158, -34], "600 K": [-625, -427, -235, -71], "900 K": [-676, -478, -282, -111]}, "seebeck_coefficient_with_scattering_by_density_of_states_microvolt_per_K": {"300 K": [-468, -274, -107, -25], "600 K": [-571, -374, -188, -41], "900 K": [-625, -427, -234, -59]}, "seebeck_coefficient_by_axis_microvolt_per_K": {"a": {"300 K": [-532, -336, -159, -34], "600 K": [-625, -428, -235, -67], "900 K": [-673, -475, -279, -101]}, "c": {"300 K": [-499, -302, -115, -47], "600 K": [-600, -404, -222, -304], "900 K": [-827, -632, -456, -352]}}, "conductivity_over_relaxation_time_1e18_per_ohm_m_s": {"300 K": [0.04, 0.4, 3.9, 33], "600 K": [0.037, 0.37, 3.7, 31], "900 K": [0.034, 0.34, 3.4, 29]}, "conductivity_over_relaxation_time_by_axis_1e18_per_ohm_m_s": {"a": {"300 K": [0.059, 0.58, 5.7, 49], "600 K": [0.055, 0.55, 5.4, 46], "900 K": [0.051, 0.51, 5.0, 42]}, "c": {"300 K": [0.0024, 0.024, 0.2, 0.53], "600 K": [0.0016, 0.016, 0.15, 1.4], "900 K": [0.002, 0.02, 0.2, 3.4]}}, "fermi_level_above_the_conduction_band_bottom_eV": {"300 K": [-0.09, -0.03, 0.05, 0.25], "600 K": [-0.24, -0.12, 0.01, 0.24], "900 K": [-0.42, -0.24, -0.05, 0.21]}, "conductivity_mass_in_electron_masses": {"300 K": [0.71, 0.71, 0.73, 0.85], "600 K": [0.76, 0.76, 0.77, 0.9], "900 K": [0.82, 0.82, 0.83, 0.97]}, "seebeck_mass_in_electron_masses": {"300 K": [1.3, 1.4, 1.4, 1.2], "600 K": [1.4, 1.4, 1.4, 1.2], "900 K": [1.4, 1.4, 1.4, 1.4]}, "highest_power_factor_over_relaxation_time_1e10_W_per_m_K2_s": {"300 K": 10, "600 K": 24, "900 K": 38}, "doping_at_that_power_factor_per_cm3": {"300 K": 2e+20, "600 K": 3e+20, "900 K": 5e+20}, "seebeck_coefficient_at_that_power_factor_microvolt_per_K": {"300 K": -122, "600 K": -155, "900 K": -158}, "gap_of_these_bands_eV": 2.24}, "structure": {"cell": {"a": 7.912, "c": 8.123}, "sites": [["Ba", "2a", 0, 0, 0], ["Ba", "4b", 0, 0.5, 0.0006], ["Sr", "2a", 0, 0, 0.5089], ["Ti", "8c", 0.2492, 0.2492, 0.2591], ["O", "8c", 0.2466, 0.2466, 0.4848], ["O", "8d", 0.2476, 0, 0.7399], ["O", "8d", 0.2492, 0, 0.2408]], "relaxed_in": "r²SCAN", "starting_structure": "an ordered model of a disordered alloy, made by putting other elements into a structure from the Materials Project or the Crystallography Open Database and relaxing it with the learned potential PET-OMat"}, "ground_state": {"method": "r²SCAN", "program": "dft", "energy_above_hull_meV_per_atom": 6, "magnetic_order": "none"}, "notes_on_the_results": {"notes": ["The bands have a gap of 2.24 eV, against a gap of 2.24 eV without spin–orbit coupling.", "Within 0.3 eV of their bottom, the conduction bands have minima at Γ (one valley).", "The values without an axis are for grains of all orientations side by side. It can conduct under 5% as well along c as it does at best, so the coefficient there is of little use."], "on_the_method": {"known_error": "In our only tests with gaps over 1 eV in r²SCAN, on three oxides and TiCoSb, whose gaps reach 2.2 eV, it fell short of all 14 measured coefficients, typically by a third."}}, "run_times": {"this_property": ["r²SCAN+SOC single point with band energies, 3 runs (20 atoms, 32 k-points): from 25 s (bands at 27 k-points) to 64 s (bands at 80 k-points) on 16 vCPUs (AMD EPYC), summing to 2.2 min.", "BoltzTraP2, band interpolation and Boltzmann transport (20 atoms, 34 bands, 128 irreducible k-points): 13 s on 4 vCPUs (AMD EPYC).", "BoltzTraP2, band interpolation and search for valleys (20 atoms, 34 bands, 128 irreducible k-points): 3 s on 4 vCPUs (AMD EPYC).", "Together these used 37 vCPU-minutes."]}}